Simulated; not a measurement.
{"material": "amorphous SiO₂/largely crystalline HfO₂ with an oxide layer of 75% Dy and 25% Sm", "family": "dipole layers between amorphous silica and largely crystalline hafnia", "design": {"dopant": "Dy", "codopant": "Sm", "share": 25}, "added_cations_1e14_per_cm2": {"Dy": 5.44, "Sm": 1.81}, "method": "Learned potentials made this structure. NEP89 quenched the two films, and PET-MAD relaxed them, and then, with every mass set to 25 u, melted the middle of the stack at 5000 K, held it at 3200 K for 4.5 ps, cooled it to 1400 K in 9 ps and then to 100 K, and relaxed it. r²SCAN in our DFT code at 500 eV (PAW, Γ point, dipole correction) then relaxed it for up to 12 steps, towards 0.12 eV/Å. Atoms tagged 0 stayed where the potentials put them, and those tagged 2 moved as one body. The undoped stacks' and crystalline oxides' values were calculated beforehand in our DFT code, with the same PAW files. A threshold shift is the vacuum step of a blank, which is the same stack with a layer of HfO₂, less this stack's. The learned potential is poor for open 4f shells, so it melted Y in place of Dy, and only the DFT relaxation tells the two apart. There Dy is trivalent, with its 4f electrons held in the core, so their levels are left out of the gap. The learned potential is poor for open 4f shells, so it melted Y in place of Sm, and only the DFT relaxation tells the two apart. There Sm is trivalent, with its 4f electrons held in the core, so their levels are left out of the gap.", "check_against_measurements": "This method missed its check: for six elements, differences between mean shifts were 0.32 V off, where 0.25 was allowed and predicting no change gives 0.44. That supports a large change's direction, and not its size. The other quantities are unchecked. Measured with Dy alone, in other stacks: about −0.25 V from a 1 nm cap, of which an unknown share reached the interface (Van Elshocht et al., Journal of Vacuum Science and Technology B 27, 209, 2009). No measured shift was compared for Sm.", "limits": "There is no silicon channel, gate metal or fixed charge, and the layer was put at the interface by hand. The potentials have no explicit long-range electrostatics. PET-MAD's energies favour large dipoles more than r²SCAN's do, so it probably exaggerates differences between layers. The slab's free faces can set its gap. The melt's height is fixed by an assumed volume for each oxide, which the added thickness mostly repeats.", "note": "This is one small glass. Its step scatters from glass to glass by 0.6 to 1.2 V, depending on the layer, so only the mean of many is a prediction. A state's shares are as our DFT code divides it among the atoms, and another division would give other shares.", "caution": "Some of these results are doubtful; see the notes after them.", "zero_of_the_shifts": "The blank only adds HfO₂ to HfO₂, which should shift nothing, yet its vacuum step lies 0.26 ± 0.05 V from that of the stack with no layer, for an unknown cause. So the zero of these shifts is unsure by about that much, and those from the blank were mostly more negative than the measured ones.", "threshold_shift_of_all_cells_V": {"mean": -0.396, "standard_error": 0.062, "cells": 128, "mean_from_the_stack_with_no_layer": -0.131}, "r2SCAN": {"vacuum_step_hafnia_less_silica_eV": -1.229, "slab_gap_eV": 4.249, "highest_filled_state_shares": {"O": 0.96, "Si": 0.03, "Hf": 0.0, "Dy": 0.01, "Sm": 0.01}, "lowest_empty_state_shares": {"O": 0.6, "Si": 0.04, "Hf": 0.21, "Dy": 0.11, "Sm": 0.04}, "threshold_shift_V": -0.264, "largest_force_left_eV_per_angstrom": 0.104, "dopants": {"Dy": {"effective_coordination_number": 5.03, "oxygen_bond_angstrom": 2.243, "share_of_its_oxygens_on_Si": 0.66, "share_of_its_oxygens_on_Hf": 0.52}, "Sm": {"effective_coordination_number": 5.48, "oxygen_bond_angstrom": 2.353, "share_of_its_oxygens_on_Si": 0.75, "share_of_its_oxygens_on_Hf": 0.42}}, "Si_O_Si_bridges": 37, "oxygens_on_one_Si": 22, "O_O_bonds": 0}, "HSE06_on_that_structure": {"vacuum_step_hafnia_less_silica_eV": -1.32, "slab_gap_eV": 5.385}, "structure_from_the_learned_potentials": {"cell_angstrom": [10.5, 10.5, 29.0], "elements": "O Si Si O O Si Si O O Si O O Si O O O O O Si O O O O O O O O O Si O O Si O O O Si Si O O O Si O O O Si O O Si O O Si Si Si O Si O O O O Si O O Si Si Si O Si Si O O O O Hf Hf O Hf Hf O O O Hf Hf O O O O O O O O O O Hf O O O Hf Hf Hf O O O O O O Hf O Hf O O O O O O O O O Hf Hf Hf O O O Hf O O O Hf O O Hf Hf Hf O O Hf O O Hf O O Hf O Hf O Dy Dy Dy O Dy O Dy Dy O O Sm O O O O Sm O O O", "tags": "10001011111010010011000010101010111011110000100001011100011010100010011012111211221212221212222112122111222112121122222121111112121121222211112211111111111111111111", "positions_angstrom": [[10.238, 0.063, 9.868], [2.773, 7.508, 5.961], [5.548, 6.995, 6.765], [3.584, 1.217, 7.706], [1.068, 10.034, 12.125], [3.217, 6.475, 8.471], [10.329, 5.391, 10.537], [2.464, 2.037, 13.48], [4.738, 0.165, 9.938], [6.182, 10.032, 10.426], [7.405, 2.478, 9.304], [2.497, 7.604, 7.56], [3.024, 3.152, 14.514], [8.548, 8.969, 5.803], [0.393, 4.509, 6.54], [1.734, 10.394, 15.648], [6.854, 7.806, 7.277], [10.115, 5.268, 8.903], [3.719, 1.276, 9.349], [5.594, 8.494, 10.686], [9.142, 8.653, 8.373], [6.147, 5.694, 6.003], [2.276, 0.732, 5.574], [8.913, 0.657, 7.34], [0.669, 6.696, 11.187], [10.33, 0.14, 5.196], [1.902, 4.318, 14.636], [8.212, 4.478, 7.247], [1.895, 7.618, 10.726], [4.796, 1.503, 5.424], [8.873, 5.696, 11.229], [2.027, 4.667, 6.493], [2.999, 6.644, 10.031], [8.63, 7.812, 12.901], [4.509, 2.632, 9.739], [0.05, 9.358, 8.794], [5.943, 3.364, 9.373], [2.923, 8.324, 11.801], [7.007, 10.424, 11.754], [4.128, 9.408, 15.364], [6.69, 4.342, 6.704], [7.545, 0.778, 5.08], [4.416, 7.71, 5.809], [2.776, 3.269, 6.084], [0.859, 0.685, 10.966], [5.593, 3.934, 7.846], [2.401, 5.958, 5.525], [9.656, 5.201, 7.355], [9.346, 6.672, 6.744], [2.251, 1.121, 10.161], [8.824, 0.057, 5.808], [4.602, 8.3, 11.972], [0.6, 9.522, 16.433], [1.188, 8.568, 9.641], [1.202, 10.078, 5.901], [2.55, 5.073, 7.981], [4.798, 6.534, 8.125], [9.833, 5.359, 13.72], [5.001, 6.97, 12.764], [6.364, 1.635, 5.837], [3.122, 7.181, 16.614], [6.475, 1.238, 7.419], [8.768, 6.213, 12.776], [3.366, 1.736, 6.19], [7.773, 1.135, 8.402], [0.888, 9.844, 7.491], [4.22, 8.343, 16.586], [8.456, 7.984, 7.069], [6.737, 3.186, 5.592], [4.738, 9.606, 12.945], [7.33, 10.322, 9.287], [1.851, 8.677, 5.308], [4.849, 3.463, 19.722], [4.614, 2.179, 23.494], [6.411, 2.099, 19.957], [8.051, 3.228, 19.776], [1.186, 8.536, 19.856], [2.863, 1.031, 23.919], [3.391, 2.467, 15.952], [8.311, 1.812, 17.945], [2.861, 10.096, 22.391], [6.367, 10.095, 22.389], [5.752, 7.745, 16.471], [4.614, 3.432, 21.913], [4.978, 4.644, 17.991], [6.366, 8.722, 23.859], [9.864, 8.721, 23.871], [8.125, 8.684, 21.908], [7.908, 4.608, 18.281], [2.862, 6.283, 23.92], [6.254, 9.698, 20.242], [4.614, 0.707, 22.104], [9.862, 4.841, 22.395], [8.114, 5.96, 22.1], [6.365, 1.03, 23.918], [4.724, 2.073, 18.026], [7.919, 8.35, 19.741], [4.614, 7.43, 23.491], [6.412, 6.166, 17.725], [1.106, 8.684, 21.908], [8.116, 3.434, 21.911], [9.821, 2.208, 19.995], [8.116, 7.175, 18.033], [9.334, 2.79, 14.749], [1.113, 0.711, 22.102], [2.86, 4.843, 22.398], [4.612, 5.957, 22.105], [1.035, 3.508, 19.655], [2.77, 7.332, 19.736], [6.365, 3.472, 23.866], [2.916, 4.031, 20.151], [8.116, 0.71, 22.099], [1.306, 1.87, 18.467], [10.121, 9.964, 20.313], [1.113, 3.432, 21.915], [2.86, 8.723, 23.859], [6.364, 6.282, 23.918], [8.116, 2.177, 23.493], [6.364, 4.844, 22.395], [8.341, 4.521, 15.172], [4.615, 8.682, 21.908], [5.993, 7.315, 19.401], [9.984, 7.404, 19.662], [8.31, 1.21, 15.747], [6.367, 4.621, 20.324], [9.87, 0.118, 16.571], [9.797, 4.676, 20.2], [8.115, 7.43, 23.491], [2.848, 9.9, 20.271], [9.86, 3.47, 23.869], [9.926, 0.662, 18.701], [5.251, 3.473, 16.323], [1.11, 7.431, 23.492], [0.948, 4.943, 18.149], [9.861, 6.278, 23.92], [9.864, 10.092, 22.393], [9.864, 1.026, 23.92], [1.111, 5.958, 22.104], [4.363, 8.478, 19.871], [10.348, 1.618, 11.82], [6.083, 4.403, 10.579], [9.575, 5.778, 18.443], [2.864, 3.472, 23.87], [1.113, 2.177, 23.497], [1.079, 9.633, 18.049], [6.402, 0.509, 18.421], [2.716, 10.238, 13.641], [9.017, 9.947, 12.3], [0.414, 8.024, 15.968], [1.321, 6.001, 16.08], [4.514, 3.832, 14.254], [5.558, 4.977, 12.529], [2.898, 0.803, 17.442], [6.475, 5.177, 15.944], [0.573, 4.139, 11.144], [0.372, 3.337, 13.089], [8.274, 9.829, 18.584], [7.453, 5.407, 13.455], [4.264, 9.373, 17.951], [6.604, 0.19, 16.213], [6.307, 9.264, 14.619], [6.98, 2.8, 15.675], [9.601, 5.463, 16.376], [8.263, 10.428, 14.227]]}, "structure_after_r2SCAN": {"cell_angstrom": [10.5, 10.5, 29.0], "elements": "O Si Si O O Si Si O O Si O O Si O O O O O Si O O O O O O O O O Si O O Si O O O Si Si O O O Si O O O Si O O Si O O Si Si Si O Si O O O O Si O O Si Si Si O Si Si O O O O Hf Hf O Hf Hf O O O Hf Hf O O O O O O O O O O Hf O O O Hf Hf Hf O O O O O O Hf O Hf O O O O O O O O O Hf Hf Hf O O O Hf O O O Hf O O Hf Hf Hf O O Hf O O Hf O O Hf O Hf O Dy Dy Dy O Dy O Dy Dy O O Sm O O O O Sm O O O", "tags": "10001011111010010011000010101010111011110000100001011100011010100010011012111211221212221212222112122111222112121122222121111112121121222211112211111111111111111111", "positions_angstrom": [[10.245, 0.082, 9.82], [2.773, 7.508, 5.961], [5.548, 6.995, 6.765], [3.584, 1.217, 7.706], [1.072, 10.062, 12.042], [3.217, 6.475, 8.471], [10.341, 5.412, 10.513], [2.504, 2.091, 13.31], [4.755, 0.171, 9.906], [6.167, 9.988, 10.398], [7.426, 2.482, 9.294], [2.497, 7.604, 7.56], [3.067, 3.188, 14.357], [8.548, 8.969, 5.803], [0.393, 4.509, 6.54], [1.772, 10.468, 15.48], [6.854, 7.806, 7.277], [10.115, 5.268, 8.903], [3.742, 1.295, 9.335], [5.541, 8.455, 10.569], [9.142, 8.653, 8.373], [6.147, 5.694, 6.003], [2.276, 0.732, 5.574], [8.913, 0.657, 7.34], [0.651, 6.718, 11.202], [10.33, 0.14, 5.196], [1.971, 4.373, 14.512], [8.212, 4.478, 7.247], [1.878, 7.609, 10.71], [4.796, 1.503, 5.424], [8.884, 5.724, 11.183], [2.027, 4.667, 6.493], [2.984, 6.627, 10.031], [8.567, 7.862, 12.847], [4.54, 2.638, 9.743], [0.05, 9.358, 8.794], [5.965, 3.377, 9.368], [2.895, 8.304, 11.785], [6.992, 10.29, 11.757], [4.172, 9.481, 15.161], [6.69, 4.342, 6.704], [7.545, 0.778, 5.08], [4.416, 7.71, 5.809], [2.776, 3.269, 6.084], [0.874, 0.722, 10.899], [5.593, 3.934, 7.846], [2.401, 5.958, 5.525], [9.656, 5.201, 7.355], [9.346, 6.672, 6.744], [2.268, 1.154, 10.12], [8.824, 0.057, 5.808], [4.569, 8.327, 11.882], [0.618, 9.6, 16.229], [1.175, 8.55, 9.621], [1.202, 10.078, 5.901], [2.55, 5.073, 7.981], [4.798, 6.534, 8.125], [9.871, 5.486, 13.665], [5.045, 7.079, 12.765], [6.364, 1.635, 5.837], [3.086, 7.294, 16.377], [6.475, 1.238, 7.419], [8.78, 6.271, 12.72], [3.366, 1.736, 6.19], [7.773, 1.135, 8.402], [0.888, 9.844, 7.491], [4.237, 8.408, 16.369], [8.456, 7.984, 7.069], [6.737, 3.186, 5.592], [4.705, 9.702, 12.735], [7.345, 10.33, 9.301], [1.851, 8.677, 5.308], [4.87, 3.496, 19.524], [4.641, 2.211, 23.275], [6.444, 2.139, 19.754], [8.078, 3.261, 19.55], [1.218, 8.584, 19.643], [2.89, 1.062, 23.699], [3.418, 2.467, 15.771], [8.329, 1.855, 17.771], [2.888, 10.128, 22.171], [6.393, 10.127, 22.17], [5.743, 7.76, 16.304], [4.64, 3.464, 21.693], [4.969, 4.69, 17.823], [6.393, 8.754, 23.64], [9.891, 8.753, 23.651], [8.152, 8.716, 21.688], [7.937, 4.628, 18.027], [2.888, 6.315, 23.7], [6.284, 9.749, 20.025], [4.641, 0.739, 21.884], [9.888, 4.873, 22.176], [8.14, 5.992, 21.88], [6.392, 1.062, 23.698], [4.741, 2.118, 17.846], [7.952, 8.416, 19.531], [4.64, 7.461, 23.272], [6.399, 6.204, 17.576], [1.132, 8.715, 21.688], [8.143, 3.466, 21.691], [9.856, 2.257, 19.797], [8.112, 7.203, 17.874], [9.33, 2.897, 14.696], [1.14, 0.742, 21.882], [2.887, 4.875, 22.178], [4.639, 5.989, 21.885], [1.066, 3.564, 19.424], [2.795, 7.384, 19.525], [6.392, 3.503, 23.646], [2.935, 4.074, 19.948], [8.143, 0.742, 21.879], [1.333, 1.922, 18.259], [10.142, 10.006, 20.1], [1.139, 3.464, 21.696], [2.886, 8.754, 23.639], [6.39, 6.314, 23.698], [8.143, 2.209, 23.273], [6.39, 4.876, 22.175], [8.324, 4.597, 15.112], [4.642, 8.714, 21.688], [6.001, 7.365, 19.227], [10.022, 7.464, 19.447], [8.327, 1.282, 15.603], [6.398, 4.664, 20.09], [9.913, 0.209, 16.387], [9.812, 4.717, 19.987], [8.142, 7.461, 23.271], [2.87, 9.96, 20.046], [9.886, 3.501, 23.649], [9.965, 0.72, 18.51], [5.251, 3.511, 16.174], [1.137, 7.462, 23.272], [0.965, 5.004, 17.931], [9.887, 6.31, 23.7], [9.891, 10.123, 22.173], [9.89, 1.058, 23.7], [1.138, 5.99, 21.884], [4.385, 8.526, 19.655], [10.326, 1.64, 11.709], [6.124, 4.427, 10.553], [9.594, 5.833, 18.26], [2.89, 3.504, 23.651], [1.14, 2.208, 23.278], [1.103, 9.672, 17.839], [6.421, 0.551, 18.209], [2.744, 10.325, 13.509], [9.083, 9.956, 12.176], [0.386, 8.128, 15.706], [1.296, 6.097, 15.841], [4.549, 3.858, 14.096], [5.563, 5.056, 12.478], [2.927, 0.83, 17.269], [6.446, 5.235, 15.776], [0.642, 4.173, 11.049], [0.376, 3.362, 13.036], [8.309, 9.871, 18.359], [7.479, 5.426, 13.352], [4.287, 9.424, 17.743], [6.651, 0.222, 16.007], [6.412, 9.261, 14.318], [6.971, 2.854, 15.54], [9.615, 5.591, 16.219], [8.394, 10.555, 14.046]]}, "notes_on_the_results": {"known_limit": "Where our DFT code holds a lanthanide's 4f shell in the core, it uses pslibrary's PAW files with an added f projector. That projector was set by agreement with VASP, so a repeat in VASP isn't wholly independent. "}, "run_times": ["melt and quench of 2 cells with the learned potential PET-MAD, 64 runs (164 atoms): 2,102 to 5,793 s each on 4 vCPUs (AMD EPYC, Intel Xeon).", "r²SCAN relaxation in our DFT code, 128 runs (164 atoms): 162 to 1,256 s each on 16 vCPUs (AMD EPYC, Intel Xeon).", "HSE06 single point in our DFT code, 4 runs (164 atoms): 432 to 1,277 s each on 16 vCPUs (AMD EPYC, Intel Xeon)."]}